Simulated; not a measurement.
{"formula": "KCr5S8", "space_group": "C2/m", "property": "lattice thermal conductivity", "of": {"temperature_K": 600}, "method": {"name": "the phonons' Boltzmann equation with three-phonon, four-phonon and isotope scattering but none by spins, and wave-like tunnelling between branches, on forces from r²SCAN", "program": "The DFT code, phono3py 4.13 and FourPhonon 1.3, with our own scripts for the force constants", "known_error": "In our test of r²SCAN near 300 K on 7 crystals with such strongly damped phonons, it was typically a factor of 1.4 from the measured value, and mostly too low. None of those was a metal or a magnet, or held hydrogen."}, "notes": ["The conductivity is a mean over directions, for the perfect lattice as it is at 0 K, whether or not that survives to this temperature.", "The force constants were fitted to the forces in 50 randomly displaced supercells, with Born charges found by perturbation theory with PBEsol+U, on the crystal as relaxed in that, with a U of 2.8 eV on Cr.", "The forces are those of the antiferromagnetic state that was calculated, at 0 K. Heat that the spins carry is left out, and so is their scattering of phonons. That scattering would lower the lattice's part, above all where the spins are disordered. In our test at 300 K, MnF₂, MnO and MnTe, and NiO and Fe₂O₃ with a U, came out at 0.7 to 1.4 times their measured conductivities, but Cr₂O₃ at 3.4 times.", "The strongest bonds set the cubic forces' share, which says little of a loosely held atom.", "The carriers' medians are weighted by the heat that each mode carries, and that of the free path needn't be the product of the other two. These medians follow whichever modes still carry the heat, so more scattering can raise them.", "The carriers' speed along a direction is only its part that way, and the figures that name no direction are of the mean.", "Branches are counted from the lowest at each wavevector.", "The phonons' mesh has 630 wavevectors, and a listed mode's share of the heat is that of all its equivalent wavevectors together. The modes nearest Γ also stand for the longer waves that the mesh misses, so their shares, and those of the lowest frequencies, depend on the mesh. The four-phonon rates are sampled at random, so the lifetime and share of a mode that is scattered mostly that way can be far off.", "Tunnelling between branches is in the conductivity, and is left out of the shares of the heat and of the medians.", "The heat capacity and the diffusivity too are the vibrations' alone.", "Wavevectors q are in the reciprocal axes of the conventional cell.", "The remaining notes are on the crystal's structure and ground state.", "r²SCAN can choose the wrong magnetic order, or give one to a crystal that really has none."], "caution": "Some of these results are doubtful; see the notes after them.", "structure": {"cell": {"a": 17.772, "b": 3.489, "c": 8.675, "beta": 105.01}, "sites": [["K", "2a", 0, 0, 0], ["Cr", "2d", 0, 0.5, 0.5], ["Cr", "4i", 0.1571, 0, 0.4785], ["Cr", "4i", 0.2051, 0, 0.8327], ["S", "4i", 0.0746, 0, 0.6541], ["S", "4i", 0.2616, 0, 0.345], ["S", "4i", 0.3293, 0, 0.0141], ["S", "4i", 0.4145, 0, 0.675]], "relaxed_in": "r²SCAN", "starting_structure": "a measured one from the Crystallography Open Database"}, "values": {"conductivity_W_per_m_K": 2.0, "conductivity_by_axis_W_per_m_K": {"a": 1.3, "b": 3.5, "c": 1.1}, "principal_conductivities_W_per_m_K": [1.1, 1.5, 3.5], "isotopically_pure_conductivity_W_per_m_K": 2.0, "conductivity_in_100_nm_grains_W_per_m_K": 1.8, "conductivity_by_axis_within_one_100_nm_grain_W_per_m_K": {"a": 1.1, "b": 3.2, "c": 0.93}, "frequency_below_which_heat_is_carried_in_100_nm_grains_cm-1": {"50%": 121, "90%": 222}, "percent_of_heat_by_the_lowest_three_branches_in_100_nm_grains": 33, "lattice_thermal_diffusivity_mm2_per_s": 0.93, "isochoric_heat_capacity_MJ_per_m3_K": 2.16, "heat_carriers": {"median_free_path_nm": 4.7, "median_speed_km_per_s": 2.5, "median_lifetime_ps": 2.0, "percent_of_heat_capacity_that_carries_half_the_heat": 3.0}, "heat_carriers_along_the_best_direction": {"median_speed_km_per_s": 2.1, "median_lifetime_ps": 1.7, "percent_of_heat_capacity_that_carries_half_the_heat": 4.4}, "heat_carriers_along_the_worst_direction": {"median_speed_km_per_s": 2.0, "median_lifetime_ps": 6.6, "percent_of_heat_capacity_that_carries_half_the_heat": 0.2}, "frequency_below_which_heat_is_carried_cm-1": {"50%": 109, "90%": 214}, "percent_of_heat_by_frequency_cm-1": {"0 to 50": 30, "50 to 100": 15, "100 to 150": 28, "150 to 200": 15, "200 to 250": 5, "250 to 300": 2, "over 300": 5}, "percent_of_heat_by_branch": {"1": 12, "2": 18, "3": 12, "4": 6, "5": 3, "6": 5, "7 to 42": 46}, "modes_that_carry_the_most_heat": [{"branch": 3, "at": "q = (0, 0, 1/7)", "equivalent_wavevectors": 2, "frequency_cm-1": 31, "speed_km_per_s": 5.6, "lifetime_ps": 17, "percent_of_heat": 2.5}, {"branch": 2, "at": "q = (1/3, 1/15, 0)", "equivalent_wavevectors": 4, "frequency_cm-1": 32, "speed_km_per_s": 3.5, "lifetime_ps": 21, "percent_of_heat": 2.4}, {"branch": 2, "at": "q = (0, 1/15, 1/7)", "equivalent_wavevectors": 4, "frequency_cm-1": 31, "speed_km_per_s": 3.5, "lifetime_ps": 20, "percent_of_heat": 2.3}, {"branch": 3, "at": "q = (1/3, 0, 0)", "equivalent_wavevectors": 2, "frequency_cm-1": 36, "speed_km_per_s": 5.5, "lifetime_ps": 14, "percent_of_heat": 2.3}, {"branch": 2, "at": "q = (1/3, 0, 0)", "equivalent_wavevectors": 2, "frequency_cm-1": 23, "speed_km_per_s": 3.5, "lifetime_ps": 20, "percent_of_heat": 1.4}, {"branch": 2, "at": "q = (1/3, 1/15, −1/7)", "equivalent_wavevectors": 4, "frequency_cm-1": 35, "speed_km_per_s": 3.5, "lifetime_ps": 12, "percent_of_heat": 1.3}, {"branch": 1, "at": "q = (0, 1/15, 1/7)", "equivalent_wavevectors": 4, "frequency_cm-1": 26, "speed_km_per_s": 3.0, "lifetime_ps": 15, "percent_of_heat": 1.3}, {"branch": 2, "at": "q = (1/3, 0, −1/7)", "equivalent_wavevectors": 2, "frequency_cm-1": 22, "speed_km_per_s": 2.9, "lifetime_ps": 25, "percent_of_heat": 1.1}], "heat_capacity_weighted_anharmonic_linewidth_percent_of_frequency": 4.1, "that_linewidth_without_four_phonon_scattering_percent": 2.1, "cubic_forces_at_classical_thermal_displacements_percent_of_harmonic": 23, "four_phonon_percent_of_heat_carrying_phonons_scattering": 25, "tunnelling_percent_of_conductivity": 15}, "ground_state": {"method": "r²SCAN", "program": "dft", "energy_above_hull_meV_per_atom": 0, "magnetic_order": "antiferromagnetic"}, "notes_on_the_results": {"notes": ["The direction of the lowest principal value lies 22° from c.", "The conductivity would be 52% higher without four-phonon scattering, and 1% higher in the relaxation-time approximation. The rise without four-phonon scattering is more than those collisions' share suggests, partly since it rests on modes with little other scattering, which are sampled coarsely.", "Our own correction for the longest sound waves, which phono3py's mesh samples poorly, gives 8% of the conductivity.", "The grains' walls are taken to scatter every phonon. The conductivity in grains includes 0.30 W/(m K) of tunnelling, which was calculated again with the walls' scattering added to the modes' widths. The values by axis within one grain include tunnelling.", "Tunnelling isn't calculated again for the mean values without four-phonon scattering and with one isotope of each element, but is held at 0.30 W/(m K).", "By the fitted force constants, the lowest optical mode at Γ is 63 cm⁻¹, moving the atoms mostly along a, with 91% of its kinetic energy on K; and the lowest mode of the waves that double the cell, at q = (1/2, 1/2, 1/2), is 31 cm⁻¹, moving the atoms mostly along a, with 100% of its kinetic energy on K. Under 40 cm⁻¹ the fit can be off by tens of cm⁻¹, and can hide a weak instability. A mode can be low because its atoms are heavy, so these shares needn't show which atom is held most loosely.", "At 600 K its phonons are strongly damped. Heat then also shifts their frequencies, which is left out, and can change the value by a third or more.", "A separate calculation of its harmonic spectrum, by frozen waves, found no imaginary mode at its own wavevectors.", "The remaining notes are on the crystal's structure and ground state.", "Against the structure on which the magnetic orders were first compared, the lowest one's relaxation strains the crystal by up to 1.4% and shifts atoms by up to 0.09 Å.", "Without a U, the gap in r²SCAN of a compound with moments on an open d shell can be several times too narrow."]}, "run_times": {"this_property": ["Drawing of randomly displaced supercells: 2 s on 4 vCPUs (Intel Xeon).", "r²SCAN single point, 54 runs (spin-polarised): from 32 s (84 atoms, 5 k-points) to 3.8 min (140 atoms, 12 k-points) on 16 vCPUs (AMD EPYC), summing to 72 min.", "PBEsol+U single point, 2 runs (28 atoms, spin-polarised): 12 s (40 k-points) and 17 s (96 k-points) on 16 vCPUs (AMD EPYC).", "PBEsol+U relaxation (28 atoms, 54 k-points, spin-polarised, 5 steps): 29 s on 16 vCPUs (AMD EPYC).", "PBEsol+U single point with band energies, 3 runs (28 atoms, 96 k-points, spin-polarised): from 24 s (bands at 15 k-points) to 49 s (bands at 99 k-points) on 16 vCPUs (AMD EPYC), summing to 1.7 min.", "PBEsol+U DFPT permittivity and Born charges with their ground state (28 atoms, 54 k-points, further k-points of its own for the field's response, spin-polarised): 2.4 min on 16 vCPUs (AMD EPYC).", "phono3py and FourPhonon, phonon Boltzmann transport with three-phonon scattering and randomly sampled four-phonon processes, after a fit of force constants to given forces (14 atoms, 630 three-phonon q-points): 7.7 min on 16 vCPUs (Intel Xeon).", "Together these used 23 vCPU-hours."]}}